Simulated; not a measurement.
{"formula": "Sc3InAl2", "space_group": "P4/mmm", "property": "magnetic ground state among collinear orders", "method": {"name": "r²SCAN", "program": "dft", "known_error": "On metals with no moment on V to Ni or in an f shell in our tests, it told rightly whether a magnet has a net moment or is an antiferromagnet in 4 of 7, gave moments to 7 of 18 that have no magnetic order, and made weak magnets' moments several times too large. Its competing phases and elements may have used any of our builds. Put on one zero, their energies agreed within 0.13 meV per atom in nine of ten, but about one magnetic run in fifty ended in another state."}, "notes": ["The moments are spins alone, and a site's is that within a sphere whose radius is about 0.4 of its atom's shortest bond.", "A label such as Sc1 counts that element's sites, in the structure's order."], "caution": "Some of these results are doubtful; see the notes after them.", "values": {"magnetic_order": "antiferromagnetic", "kind_of_order_is_decided_in_this_method": false, "net_moment_μB_per_formula_unit": 0.0, "site_moments_μB": {"Sc1": [0.23, -0.23], "Sc2": [0.31, -0.31]}, "list_of_orders": [{"order": "the ground state's order (spins opposed in none of the Sc1–Sc1 pairs at 3.09 Å, all of the Sc1–Sc2 pairs at 4.08 Å and all of the Sc2–Sc2 pairs at 4.63 Å)", "energy_meV_per_magnetic_atom": -1.1}, {"order": "spins opposed in none of the Sc1–Sc1 pairs at 3.09 Å, all of the Sc1–Sc2 pairs at 4.08 Å and none of the Sc2–Sc2 pairs at 4.63 Å", "energy_meV_per_magnetic_atom": 0}, {"order": "spins opposed in none of the Sc1–Sc1 pairs at 3.09 Å, half of the Sc1–Sc2 pairs at 4.08 Å and all of the Sc2–Sc2 pairs at 4.63 Å", "energy_meV_per_magnetic_atom": 3.4}]}, "structure": {"cell": {"a": 3.093, "c": 12.734}, "sites": [["Sc", "1a", 0, 0, 0], ["Sc", "2g", 0, 0, 0.3205], ["In", "1d", 0.5, 0.5, 0.5], ["Al", "2h", 0.5, 0.5, 0.1616]], "relaxed_in": "r²SCAN", "starting_structure": "a calculated one from the Alexandria database"}, "ground_state": {"method": "r²SCAN", "program": "dft", "energy_above_hull_meV_per_atom": 8}, "notes_on_the_results": {"notes": ["By their coarse meshes of k-points, the list's energies can be several meV off.", "The magnetic order is undecided, since the lowest states are too close to rank with confidence. One of them has a net moment of 0.5 μB per formula unit, and the values are for another. Spins are parallel out to 3.09 Å, and opposed in all of the Sc1–Sc2 pairs at 4.08 Å and in none of the Sc1–Sc1 pairs at 4.37 Å. The spins form alternating (001) layers, 4.1 to 4.6 Å apart. DFT often gives a metal weak moments that the real one lacks, so this one's may not be real.", "This is the lowest state found from 19 collinear starts. The list's distances and energies, per Sc, are from rougher runs with fewer k-points, on the structure relaxed from parallel spins. With the two compared states relaxed and with the full k-points, this state lies 0.8 meV per Sc below the state that parallel spins led to. Some spins of a parallel start turned over by themselves, so there is no relaxed parallel state to compare with. The list leaves out further states, from +5.4 up."]}}